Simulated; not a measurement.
{"formula": "Ta6MnGa", "space_group": "Pm-3", "property": "magnetic ground state among collinear orders", "method": {"name": "r²SCAN", "program": "dft", "known_error": "On metals of V to Ni other than oxides and halides in our tests, it told rightly whether a magnet has a net moment or is an antiferromagnet in 82 of 96, made strong magnets' net moments 14% too large on average, and gave moments to 13 of 22 that have no magnetic order. Its competing phases and elements may have used any of our builds. Put on one zero, their energies agreed within 0.13 meV per atom in nine of ten, but about one magnetic run in fifty ended in another state."}, "notes": ["The moments are spins alone, and a site's is that within a sphere whose radius is about 0.4 of its atom's shortest bond.", "The values with spin–orbit coupling rest on a further run, with no atom moved and the spins started along c. All the others leave it out.", "Moments that are too large can reverse the polarisation's sign, as they do in iron.", "In our tests r²SCAN made most magnetic metals' net moments too large, a few by over half. A weak moment can be several times too large, and even a large one may not be real."], "caution": "Some of these results are doubtful; see the notes after them.", "structure": {"cell": {"a": 5.147}, "sites": [["Ta", "6f", 0.2468, 0, 0.5], ["Mn", "1a", 0, 0, 0], ["Ga", "1b", 0.5, 0.5, 0.5]], "relaxed_in": "r²SCAN", "starting_structure": "a calculated one from the Alexandria database"}, "values": {"magnetic_order": "ferrimagnetic", "kind_of_order_is_decided_in_this_method": true, "net_moment_μB_per_formula_unit": 0.68, "magnetisation_T": 0.058, "site_moments_μB": {"Ta": -0.19, "Mn": 3.0}, "spin_polarisation_at_fermi_level_percent": -8, "with_spin_orbit": {"sizes_of_spin_moments_μB": {"Ta": 0.19, "Mn": 2.99}, "net_spin_moment_μB_per_formula_unit": 0.72}, "without_it_on_the_same_k_points": {"sizes_of_spin_moments_μB": {"Ta": 0.19, "Mn": 2.98}, "net_spin_moment_μB_per_formula_unit": 0.67}, "list_of_orders": [{"order": "parallel spins", "energy_meV_per_magnetic_atom": 0}, {"order": "spins opposed in 1/6 of the Mn–Mn pairs at 5.15 Å", "energy_meV_per_magnetic_atom": 70}, {"order": "spins opposed in 1/3 of the Mn–Mn pairs at 5.15 Å", "energy_meV_per_magnetic_atom": 123}, {"order": "spins opposed in 2/3 of the Mn–Mn pairs at 5.15 Å", "energy_meV_per_magnetic_atom": 156}, {"order": "spins opposed in all of the Mn–Mn pairs at 5.15 Å", "energy_meV_per_magnetic_atom": 160}]}, "ground_state": {"method": "r²SCAN", "program": "dft", "energy_above_hull_meV_per_atom": 56}, "notes_on_the_results": {"notes": ["By their coarse meshes of k-points, the list's energies can be several meV off.", "The polarisation is averaged over about 0.1 eV, and is negative since it favours the minority spin.", "The sites' moments are largely cancelled by an opposed spin that is spread over the other atoms and between them.", "This is the lowest state found from six collinear starts. The list's distances and energies, per Mn, are from rougher runs with fewer k-points, on the structure relaxed from parallel spins. With the two compared states relaxed and with the full k-points, the best other state of short period whose large spins aren't parallel (spins opposed in 1/3 of the pairs at 5.15 Å) lies 110 meV per Mn higher. An order that turns over less often, as with two layers up and two down, or unevenly, as with one spin in four, lies closer to parallel spins, at +70 meV per Mn in the rougher runs, but isn't counted as the best other state. The list leaves out the state without moments, which lies at +424."]}}